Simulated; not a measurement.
{"formula": "La3PS6", "space_group": "Cmc2_1", "property": "band gap under pressure", "method": {"name": "r²SCAN+rVV10, from cells of slightly less and more volume with the shape and atoms relaxed, at 0 K", "program": "dft", "known_error": "In our tests of r²SCAN on nine mostly stiff crystals without moments, the gap's dE/d ln V was on average 1.0 eV from the measured one and its dE/dP 7 meV per GPa, though a soft crystal's error per GPa can be many times that."}, "notes": ["The remaining notes are on the crystal's structure and ground state.", "The gap in r²SCAN+rVV10 is typically 20 to 30% too narrow, by our tests."], "values": {"gap_slope_with_pressure_meV_per_GPa": null, "gap_slope_with_log_volume_eV": null, "least_direct_gap_slope_with_log_volume_eV": 2.25, "hydrostatic_bulk_modulus_GPa": 47.3}, "structure": {"cell": {"a": 10.975, "b": 13.495, "c": 7.263}, "sites": [["La", "4a", 0, 0.1037, 0], ["La", "8b", 0.1888, 0.3972, 0.0626], ["P", "4a", 0, 0.3225, 0.6488], ["S", "4a", 0, 0.281, 0.2038], ["S", "4a", 0, 0.4664, 0.7911], ["S", "8b", 0.153, 0.2478, 0.7661], ["S", "8b", 0.1618, 0.0193, 0.2818]], "relaxed_in": "r²SCAN+rVV10", "starting_structure": "a calculated one from the Alexandria database"}, "ground_state": {"method": "r²SCAN+rVV10", "program": "dft", "energy_above_hull_meV_per_atom": 111, "band_gap_eV": 2.08, "magnetic_order": "none"}, "notes_on_the_results": {"notes": ["With 2% less and more volume (steps of 0.02 in ln V), and the shape and atoms relaxed, the pressure changes by +0.98 and −0.91 GPa, which is a bulk modulus of 47.3 GPa. Each 1% of volume changes a by 0.26%, b by 0.33% and c by 0.41%.", "The r²SCAN+rVV10 gap changes by −39 meV when squeezed and by +14 meV when stretched. Those make no single slope, as the bottom of the conduction bands moves to another k-point when stretched. The squeezed side alone gives a dE/d ln V of 1.97 eV and the stretched side 0.70, and neither counts as a result.", "The least direct gap changes by −45 meV when squeezed and by +45 meV when stretched, so its dE/d ln V is 2.25 eV and its dE/dP is −47.7 meV per GPa."]}, "run_times": {"this_property": ["r²SCAN+rVV10 relaxation in a fixed cell, 6 runs (20 atoms, 105 k-points): from 32 s (3 steps) to 59 s (6 steps) on 16 vCPUs (AMD EPYC), summing to 4.3 min.", "r²SCAN+rVV10 single point with band energies, 3 runs (20 atoms): from 18 s (24 k-points, bands at 35 k-points) to 21 s (24 k-points, bands at 34 k-points) on 16 vCPUs (AMD EPYC), summing to 57 s.", "Together these used 85 vCPU-minutes."]}}